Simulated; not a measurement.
{"formula": "C4H10Cl2GaN", "space_group": "P2_1/c", "property": "band gap", "method": {"name": "HSE06, without phonons or spin–orbit coupling, but for the values that name the coupling", "program": "dft", "known_error": "In our tests on crystals of molecules or rare-gas atoms, HSE06's gap was 2 to 4.6 eV narrower than our G₀W₀'s and 3.8 narrower than one measured band gap, though 0.3 above one edge of absorption."}, "structure": {"cell": {"a": 6.391, "b": 11.619, "c": 11.663, "beta": 116.07}, "sites": [["N", "4e", 0.1912, 0.0193, 0.1124], ["H", "4e", 0.0262, 0.5274, 0.2269], ["H", "4e", 0.0381, 0.6171, 0.7491], ["H", "4e", 0.1926, 0.5502, 0.8983], ["H", "4e", 0.2442, 0.1902, 0.2775], ["H", "4e", 0.32, 0.0553, 0.0941], ["H", "4e", 0.3764, 0.0495, 0.7389], ["H", "4e", 0.4101, 0.0822, 0.6001], ["H", "4e", 0.4362, 0.6629, 0.7602], ["H", "4e", 0.4557, 0.1244, 0.4159], ["H", "4e", 0.5231, 0.155, 0.288], ["Ga", "4e", 0.0865, 0.6124, 0.4932], ["C", "4e", 0.1128, 0.5355, 0.7954], ["C", "4e", 0.2962, 0.0079, 0.2558], ["C", "4e", 0.3845, 0.1265, 0.3121], ["C", "4e", 0.4984, 0.5766, 0.7961], ["Cl", "4e", 0.017, 0.2309, 0.4473], ["Cl", "4e", 0.345, 0.6501, 0.425]], "relaxed_in": "r²SCAN+rVV10", "starting_structure": "a measured one from the Crystallography Open Database"}, "values": {"band_gap_eV": 6.18, "gap_type": "direct", "valence_top_at": "Γ", "conduction_bottom_at": "Γ", "least_direct_gap_eV": 6.18, "band_gap_with_spin_orbit_eV": 6.17}, "ground_state": {"method": "r²SCAN+rVV10", "program": "dft", "energy_above_hull_meV_per_atom": 52, "band_gap_eV": 5.18, "magnetic_order": "none"}, "notes_on_the_results": {"notes": ["The gap with spin–orbit coupling is HSE06's, less the 0.01 eV that the coupling takes from the gap in r²SCAN on this structure."]}, "run_times": {"this_property": ["HSE06 single point with band energies (72 atoms, 12 k-points, bands at 6 k-points): 46 s on 32 vCPUs (Intel Xeon).", "r²SCAN single point, 2 runs (72 atoms): 21 s (12 k-points) and 38 s (60 k-points) on 16 vCPUs (Intel Xeon).", "r²SCAN single point with band energies, 2 runs (72 atoms, 12 k-points): 21 s (bands at 11 k-points) and 33 s (bands at 48 k-points) on 16 vCPUs (Intel Xeon).", "r²SCAN+SOC single point with band energies (72 atoms, 12 k-points, with a search for the band edges over many further k-points): 32 s on 16 vCPUs (Intel Xeon).", "Together these used 63 vCPU-minutes.", "Of these, the runs added for a study of the band edges with spin–orbit coupling (methods run: r²SCAN, r²SCAN+SOC) used 39 vCPU-minutes.", "A calculation may also rest on runs that weren't added for it."]}}